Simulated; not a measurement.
{"step": "NH3* + Cl* → NH2* + HCl*", "face": "HfN(100)", "about": "Part of a network of reactions for the thermal atomic layer deposition of HfN on itself. The slab was cut from the crystal at rev-vdW-DF2's lattice (a = 4.529 Å), and is 6.9 Å thick, with its lowest 50% of atoms held and Hf and N outermost. In rev-vdW-DF2 it had the lowest surface energy of 6 endings with the film's own formula, of 6 low-index faces that aren't polar, each in its smallest cell. In rev-vdW-DF2's tests of this slab with Cl, CO and an adatom, a finer k-mesh than the energies' moved an energy of adsorption by up to 0.02 eV (1.1%), a wider cell (where the site was the same) by 0.01 eV (0.6%), and more held layers by 0.07 eV (3.0%), where the percentages are of those energies' mean size. Its low work function can bring the program's warning of density in the vacuum, but 7.5 Å more vacuum moved the energies of NH₃, NH₂ and Br by at most 0.001 eV (0.1% of their binding). Vibrations are taken on a rigid slab, so by the reduced mass the stretch of a bond to one of its N, other than H's, can be a quarter or more too low.", "method": "Plane-wave PAW DFT in our DFT code. rev-vdW-DF2 made the structures and vibrations, from starts that learned potentials proposed, and r²SCAN+rVV10, optB88-vdW and RPBE are single points on those structures. optB88-vdW is close kin to rev-vdW-DF2, so their agreement shows little, and RPBE has no dispersion, so it binds large fragments too weakly. A star marks what is adsorbed. Each fragment is alone in its cell on a clean face, where a film that grows is crowded and rough. Energies are electronic, with no zero-point energy unless they say so. The slab is Hf40N40, with its lowest 40 atoms held, in a cell of 1.03 nm² by 25 Å, with a dipole correction. Its k-mesh is 2×2 shifted for structures and 3×3 for energies, which are extrapolated from a Gaussian smearing of 0.2 eV. Each energy had a search for lower electronic states. rev-vdW-DF2's also tested for a magnet, and the other methods have spin only where it found one. Wavenumbers are with the slab held still, so by the reduced mass the stretch of a bond to one of its atoms is too low, by up to about half where that atom is much the lighter. Reactants and products are each at their lowest found, and apart, from runs that aren't among those timed here. Atoms count as bonded within 1.22 times the sum of their covalent radii plus 0.1 Å, and hollows of different stacking aren't told apart.", "search": "The learned potential PET-MAD began 36 scans and 80 guesses with the bonds half made, and refined the lowest, which it also tried at 24 other places. Another learned potential climbed from 32 copies of the lowest tops. DFT tried 4 of the lowest paths, and a lower one may exist. Moves between sites and conformers are taken to be faster than the step. One calculator jumped between all these structures, which is the likely cause of any warning on its trajectory's energy.", "known_errors": ["Against 15 barriers of small molecules on Ru, Rh, Ir and NiAl, derived from measurements (three are those of functionals that match molecular beams, one of them RPBE), the mean absolute error was 0.41 eV (46% of the mean size) in rev-vdW-DF2, 0.50 (55%) in r²SCAN+rVV10, 0.35 (39%) in optB88-vdW and 0.16 (18%) in RPBE. On average rev-vdW-DF2 put the 7 from the gas 0.56 eV (77%) too low, the 5 splittings on the surface 0.29 eV (31%) too low and the 3 recombinations 0.28 eV (22%) too high. In rev-vdW-DF2, 29 differences between them of over 0.2 eV (0.87 on average) were 58% off, and 86% had the right sign. So rev-vdW-DF2 missed our pass mark (0.2 eV and 25%, with differences under 50% off and 85% right in sign). RPBE met it. Trends between faces are barely tested. No measured case had a halogen, a precursor or a large ligand, or was on Mo or a silicide.", "A random 162 steps were searched again on PET-MAD alone, about three times as hard and from another seed. In rev-vdW-DF2 its top was over 0.1 eV lower (about 14% of a typical barrier) in 24, and that much higher in 11. Only 10 of the lower ones were converged saddles that lead to the products, and those were at most 0.5 eV lower.", "As a test of the program alone, VASP made r²SCAN+rVV10 single points on the same structures for 1099 steps of smaller fragments without spin. Its barriers differed from our DFT code's by a mean 0.004 eV (0.6% of their mean size), and by at most 0.03."], "outcome": "The top is a saddle that was converged on DFT's forces, with a negative curvature along its mode. DFT relaxations from its two sides gave the structures before and after it. Those could stop at 0.05 eV/Å, so either may be a shelf and no true minimum.", "top_above_the_reactants_eV": {"rev-vdW-DF2": 1.96, "r²SCAN+rVV10": 2.09, "optB88-vdW": 1.99, "RPBE": 2.15, "range": "0.19 eV, 9% of their mean size (0.13 eV without RPBE)"}, "rates": {"about": "By transition-state theory, at kT/h over the highest in free energy of the top and the two sides, with no tunnelling, diffusion or count of equivalent paths. Where two fragments meet, a constant is per site, and is to be multiplied by both coverages. The adsorbate's atoms vibrate harmonically on a rigid slab, with imaginary modes and those under 50 cm⁻¹ raised to that, which understates the entropy of what is loosely bound.", "°C": [200, 300, 400], "forward": {"rev-vdW-DF2_zero_point_change_to_the_top_eV": -0.16, "rev-vdW-DF2_prefactor_over_the_top_at_300_°C_per_s": "9.4e+11", "log10_rate_constant_per_s": {"rev-vdW-DF2": [-7.2, -3.9, -1.5], "r²SCAN+rVV10": [-8.6, -5.0, -2.4], "optB88-vdW": [-7.5, -4.1, -1.6], "RPBE": [-9.2, -5.5, -2.8], "range": [2.0, 1.6, 1.3], "range_without_RPBE": [1.4, 1.1, 0.9]}}}, "in_rev-vdW-DF2": {"apart": {"NH3*": "N to 1 Hf", "Cl*": "Cl to 1 Hf", "NH2*": "N to 2 Hf"}, "along_the_path": {"before": {"eV_against_the_top_on_the_structures_mesh": -2.11, "parting_N1–H2_Å": 1.03, "forming_H2–Cl5_Å": 2.96, "bonded": "N to 1 Hf; Cl to 1 Hf"}, "top": {"eV_against_the_top_on_the_structures_mesh": 0.0, "parting_N1–H2_Å": 2.33, "forming_H2–Cl5_Å": 1.35, "bonded": "N to 2 Hf; Cl to 1 Hf"}, "after": {"eV_against_the_top_on_the_structures_mesh": -0.02, "parting_N1–H2_Å": 2.79, "forming_H2–Cl5_Å": 1.4, "bonded": "N to 2 Hf; Cl to 1 Hf"}}, "at_the_top": {"bonds_to_the_slab_Å": {"N1–Hf(s)": [2.36, 2.43], "Cl5–Hf(s)": [2.84]}, "own_bonds_Å": {"N1–H3": 1.03, "N1–H4": 1.03, "H2–Cl5": 1.35}, "bader_charge_e": -0.77, "bader_charges_e": {"N1": -1.26, "H2": 0.28, "H3": 0.31, "H4": 0.31, "Cl5": -0.39}, "work_function_eV": {"clean": 2.87, "with_it": 2.85}, "d_band_centre_of_the_bonded_atoms_when_clean_eV": 1.44, "largest_move_of_a_slab_atom_Å": 0.18, "wavenumbers_cm-1": "148i 63 94 126 186 228 328 382 538 716 815 1491 2043 3318 3407", "structure_Å": "N1 0.00 0.00 1.85; H2 -2.05 1.02 2.31; H3 0.80 0.29 2.42; H4 -0.68 -0.40 2.50; Cl5 -3.30 0.70 2.71; Hf(s) 0.48 -1.41 0.01; Hf(s) -0.49 1.50 0.00; Hf(s) -3.57 0.56 -0.12"}}, "notes": ["HCl* has no energy, as it relaxed to Cl* + H*."], "doubts": ["Some of these results are doubtful; see the notes after them."], "notes_on_the_results": {"doubts": ["No minimum was found for HCl on this face, so the barrier leaves out the products. With HCl as a gas they lie 2.42 eV above the reactants in rev-vdW-DF2, and 0.46 eV above this top, so freeing it takes at least that much more.", "The minimum just before the top, with the reactants side by side, lies 0.14 eV below them apart, so the barrier from there is that much higher."]}, "run_times": ["a search for a fragment's poses with the learned potential PET-MAD (84 atoms): 91 s on 16 vCPUs (AMD EPYC).", "a search for a step's saddles with the learned potential PET-MAD (85 atoms): 3,244 s on 16 vCPUs (Intel Xeon).", "rev-vdW-DF2 search for a saddle and its ends in our DFT code, with the learned potential PET-MAD choosing the steps, 2 runs (85 atoms): 650 to 4,953 s each on 16 vCPUs (AMD EPYC, Intel Xeon).", "rev-vdW-DF2 relaxation of a slab in our DFT code (80 atoms): 41 s on 16 vCPUs (AMD EPYC).", "rev-vdW-DF2 single point on a slab in our DFT code, with a search for lower electronic states, 3 runs (80 to 85 atoms): 50 to 641 s each on 16 vCPUs (AMD EPYC, Intel Xeon).", "r²SCAN+rVV10 single point on a slab in our DFT code, with a search for lower electronic states, 2 runs (80 to 85 atoms): 185 to 409 s each on 16 vCPUs (AMD EPYC, Intel Xeon).", "optB88-vdW single point on a slab in our DFT code, with a search for lower electronic states, 2 runs (80 to 85 atoms): 68 to 91 s each on 16 vCPUs (AMD EPYC).", "RPBE single point on a slab in our DFT code, with a search for lower electronic states, 2 runs (80 to 85 atoms): 60 to 73 s each on 16 vCPUs (AMD EPYC).", "searches for saddles and their ends with a learned potential, and not DFT (85 atoms): 10 s on one shared H100.", "rev-vdW-DF2 force constants of an adsorbate by finite differences in our DFT code (85 atoms): 911 s on 16 vCPUs (Intel Xeon)."]}